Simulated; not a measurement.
{"formula": "Pd3PtCu2", "space_group": "Cmmm", "property": "optical response and colour of a metal", "method": {"name": "r²SCAN", "program": "dft", "known_error": "In our tests on 21 metals, its reflectance near 633 nm missed the measured one by 4 percentage points in the median, but by 19 to 28 in copper, TiN and AuAl₂, and in an earlier test by 38 in VN."}, "notes": ["The spectrum is that of independent particles, without local fields or spin–orbit coupling. The free electrons' damping isn't calculated, but taken as 0.1 eV. The transitions between bands are smeared by 0.1 eV, and their lifetimes, which would smooth peaks and dips, are left out.", "A reflectance is a flat surface's at normal incidence, and the colour is that of its mirror reflection in daylight. They and ε are means over polarisations. The film is free-standing and has that mean ε, and the sunlight is AM1.5G. The sphere is far smaller than the wavelength, and a value for a range is a mean over photon energy.", "r²SCAN puts the filled d bands of Cu too high, so any transitions from them begin too low, in a true metal by some tenths of an eV.", "The lowest plasmon is taken as the first energy at which ε₁ rises through zero with an ε₂ under 2, or under 5 if that zero is sharp."], "values": {"unscreened_plasma_energy_of_free_electrons_eV": 5.37, "least_unscreened_plasma_energy_over_polarisations_eV": 4.84, "polarisation_of_plasmon_and_onset": "along a", "lowest_plasmon_eV": null, "interband_onset_eV": null, "reflectance_percent": {"450 nm": 61, "550 nm": 69, "633 nm": 72, "650 nm": 72}, "permittivity_at_633_nm": {"ε1": -16, "ε2": 19}, "interband_ε2": {"0.5 eV": 94, "0.75 eV": 80, "1 eV": 50, "1.25 eV": 38, "1.5 eV": 29, "2 eV": 18, "3 eV": 10, "5 eV": 4.9}, "plasmonic_quality_−ε1/ε2_at_633_nm": 0.83, "colour_CIELAB": {"L*": 86, "a*": 0, "b*": 6, "C*": 6}, "sunlight_absorbed_by_an_opaque_piece_percent": 27, "daylight_through_a_10_nm_film_percent": 24, "width_of_hyperbolic_range_eV": 0.0, "absorption_of_a_small_sphere_in_water_um2_per_um3": {"400 to 700 nm": 17, "700 to 1350 nm": 3.0}, "mean_interband_ε2_from_800_to_2500_nm": 56}, "structure": {"cell": {"a": 3.85, "b": 11.535, "c": 3.769}, "sites": [["Pd", "2a", 0, 0, 0], ["Pd", "4i", 0, 0.33, 0], ["Pt", "2c", 0.5, 0, 0.5], ["Cu", "4j", 0, 0.1675, 0.5]], "relaxed_in": "r²SCAN", "starting_structure": "a calculated one from the Alexandria database"}, "ground_state": {"method": "r²SCAN", "program": "dft", "energy_above_hull_meV_per_atom": 30, "magnetic_order": "none"}, "notes_on_the_results": {"notes": ["The free electrons' plasma energy is 5.37 eV (5.8 along a, 4.8 along b and 5.4 along c). The plasmon is given for light polarised along a, where the crystal conducts best. That polarisation's ε₁ first rises through zero at 7.72 eV, but with an ε₂ of 2.4 that is too damped to count as a plasmon. With such a loss a zero counts only if its width is under a fifth of its energy, and this one's width is 4.18 eV. That polarisation has no plasmon up to 24 eV.", "For light polarised along a, the ε₂ of the transitions between bands is already over 1 at 0.3 eV, the lowest energy that is looked at, so no onset is given.", "At 633 nm, depending on the polarisation, it reflects 72% along a, 70% along b and 74% along c, a contrast of 4 points.", "The absorption of a small sphere of it in water has no strong, clear peak between 0.5 and 5 eV, but rises to 97 μm² per μm³ by 5 eV. The sphere's plasmon needs ε₁ near −3.5 and a small ε₂.", "From 7.61 eV to 7.72 eV, ε₁ is negative for one polarisation and positive for another. But to count as hyperbolic it has to be larger in size than ε₂ in both, and no such range is 0.05 eV wide. Within that stretch it comes nearest at 7.66 eV, where ε is −0.07 + 2.4i along a, 0.07 + 2.5i along b and 0.02 + 2.3i along c."]}, "run_times": {"this_property": ["r²SCAN single point with independent-particle optics (6 atoms, 756 k-points, 378-point k-mesh for the optics, 103 bands, k·p interpolation between the k-points): 82 s on 4 vCPUs (Intel Xeon)."]}}